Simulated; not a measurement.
{"formula": "Tm6FeSb2", "space_group": "P-62m", "property": "orbital make-up of the electronic states", "method": {"name": "r²SCAN+rVV10, with Löwdin's projections of the states", "program": "our DFT code", "known_error": "In our tests on 61 crystals, our DFT code and VASP agreed within 0.05 eV on a centre and 1 point on a share nine times in ten, but another choice of orbitals often changes a share by 10 to 60% of itself, and typically moves a centre by 0.1 eV, or by 0.3 for an early metal's d and 0.7 for a metal's p."}, "notes": ["Our DFT code projects the states on free atoms' orbitals, made orthogonal by Löwdin's method, and our own script averages over energy, so counts and shares are approximate.", "A shell's centre is the mean energy of the middle 80% of its filled states, over all its element's atoms, and its marks are the means around their 10% and 90% points. Its count includes its share of the bonds, so a formally empty shell has one too.", "Energies are from the Fermi level, and states are counted down to −12 eV, or −17 for Tm 5d, Sb 5s and Sb 5p. A shell may have gaps between its marks, so its centre is a mean and needn't be a level. Weight in a distant band can pull a mark far out, and the centre too.", "Densities of states are of both spins, and are converged to about 5%, except beside narrow peaks and in dips. Those at the Fermi level are averaged over about 0.1 eV, so beside a steep edge they take in its tail.", "The rest of the states lies in shells that aren't named, such as most elements' outer s, or in no orbital, as between the atoms. Most metals' empty p shells aren't projected on, so their neighbours' counts and shares take in part of that weight.", "The d shell of Tm is wide enough to take in part of the neighbours' states, so its weight in the filled states and at the Fermi level can be too high.", "These states are calculated without spin–orbit coupling, which would split Sb 5p.", "The remaining notes are on the crystal's structure and ground state.", "Tm is calculated as trivalent, with its 4f electrons held in the core, so their moment and levels are left out. Its PAW file is pslibrary's, regenerated with an added f projector that was set by agreement with VASP.", "The ground state's values with spin–orbit coupling are our DFT code's without it, plus the changes that VASP finds in r²SCAN, since our DFT code can't add it with our PAW files that hold 4f electrons in the core.", "r²SCAN+rVV10 can give a metal moments that are too large, or that the real one lacks, and can choose the wrong order."], "structure": {"cell": {"a": 8.023, "c": 4.097}, "sites": [["Tm", "3f", 0.3967, 0, 0], ["Tm", "3g", 0.763, 0, 0.5], ["Fe", "1a", 0, 0, 0], ["Sb", "2d", "1/3", "2/3", 0.5]], "relaxed_in": "r²SCAN+rVV10", "starting_structure": "a measured one from the Crystallography Open Database"}, "values": {"filled_shells": {"Tm 5d": {"electrons_per_atom": 2.1, "centre_eV": -1.79, "lower_mark_eV": -5.1, "upper_mark_eV": -0.3}, "Fe 3d": {"electrons_per_atom": 6.7, "centre_eV": -2.44, "lower_mark_eV": -3.2, "upper_mark_eV": -0.8}, "Sb 5s": {"electrons_per_atom": 1.5, "centre_eV": -9.94, "lower_mark_eV": -10.4, "upper_mark_eV": -8.2}, "Sb 5p": {"electrons_per_atom": 3.8, "centre_eV": -3.18, "lower_mark_eV": -4.6, "upper_mark_eV": -1.4}}, "states_at_the_fermi_level_per_eV_per_atom": 0.59, "mean_states_per_eV_per_atom_in_ranges_from_the_fermi_level": {"−1.5 to 0 eV": 0.84, "−0.3 to 0 eV": 0.65, "0 to 0.3 eV": 0.81, "0 to 1.5 eV": 0.82}, "shares_at_the_fermi_level_percent": {"Tm 5d": 80, "Fe 3d": 5, "Sb 5p": 4, "the rest": 11}, "states_at_the_fermi_level_per_eV_per_atom_of_its_element": {"Tm 5d": 0.71, "Fe 3d": 0.25, "Sb 5s": 0.012, "Sb 5p": 0.11}}, "ground_state": {"method": "r²SCAN+rVV10", "program": "our DFT code", "energy_above_hull_meV_per_atom": 0, "magnetic_order_without_4f_moments": "ferromagnetic"}, "notes_on_the_results": {"notes": ["Within 1.5 eV of the Fermi level the density of states, per eV and atom and averaged over about 0.1 eV, is highest (1.18) at +0.50 eV. It stays above half of that from −0.28 to +1.33 eV. Within 1.5 eV of the Fermi level it is lowest (0.43) at the upper end of that range."]}, "run_times": {"this_property": ["Our DFT code, r²SCAN+rVV10 single point with density of states (9 atoms, 225 k-points, 1,600-point k-mesh for the density of states, spin-polarised): 82 s on 16 vCPUs (AMD EPYC)."]}}